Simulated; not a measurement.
{"formula": "Th2PCl2", "space_group": "P-3m1", "property": "relaxed structure and formation energy", "method": {"name": "r²SCAN+rVV10", "program": "our DFT code", "known_error": "On layered crystals in our tests, it missed measured formation enthalpies by 0.08 eV per atom and volumes by 1.9% on average. Its competing phases and elements may have used any of our builds. Put on one zero, their energies agreed within 0.13 meV per atom in nine of ten, but about one magnetic run in fifty ended in another state."}, "notes": ["The values with spin–orbit coupling rest on a further run, with no atom moved. All the others leave it out. In our tests on ThN and ThTe, the coupling raised the formation energy by 0.01 eV per atom in our DFT code, but by 0.06 and 0.03 in VASP.", "The hull is built from a list of measured and predicted phases of these elements, in the same method. Most of those were relaxed by a learned potential and then loosely by DFT, which in a few left the potential's cell as it was.", "In our tests the cohesive energies of Th to Cm missed by up to 1 eV per atom.", "The states at the Fermi level are averaged over about 0.1 eV.", "The formation energy is relative to fcc Th, black P (measured enthalpies usually start from red P or else from white P, which lies higher) and Cl₂ molecules.", "Thorium has no stable isotope, so this crystal is radioactive."], "caution": "Some of these results are doubtful; see the notes after them.", "values": {"formation_energy_eV_per_atom": -2.034, "energy_above_hull_meV_per_atom": 0, "cohesive_energy_eV_per_atom": 5.81, "band_gap_eV": 0.0, "states_at_fermi_level_per_eV_per_atom": 0.34, "unenhanced_sommerfeld_coefficient_mJ_per_K2_per_mol_of_atoms": 0.8, "density_g_per_cm3": 6.99, "volume_Å3_per_atom": 26.9, "magnetic_order": "none", "formation_energy_with_spin_orbit_eV_per_atom": -2.026, "band_gap_with_spin_orbit_eV": 0.0, "states_at_fermi_level_with_spin_orbit_per_eV_per_atom": 0.32, "dimensions_of_bonding": 2, "is_polar": false, "nearest_neighbours_Å": {"Th–P": 2.81, "Th–Cl": 2.94}, "neighbours": {"Th": "3 P at 2.81 Å and 3 Cl at 2.94 Å [ThP₃Cl₃ octahedron]", "P": "6 Th at 2.81 Å", "Cl": "3 Th at 2.94 Å"}, "shortest_distances_of_other_pairs_Å": {"Th–Th": 3.91}, "lowest_mixture_of_other_formulas": [{"formula": "ThCl4", "space_group": "I4_1/a", "share_of_atoms": 0.5, "formation_energy_eV_per_atom": -2.589, "structure_is_from": "the Materials Project"}, {"formula": "ThP", "space_group": "Fm-3m", "share_of_atoms": 0.4, "formation_energy_eV_per_atom": -1.739, "structure_is_from": "the Materials Project"}, {"formula": "Th", "share_of_atoms": 0.1}], "energy_above_that_mixture_meV_per_atom": -45}, "structure": {"cell": {"a": 4.046, "c": 9.491}, "sites": [["Th", "2d", "1/3", "2/3", 0.1649], ["P", "1a", 0, 0, 0], ["Cl", "2d", "1/3", "2/3", 0.6462]], "relaxed_in": "r²SCAN+rVV10", "before_relaxation": {"source": "a calculated one from the Alexandria database", "space_group": "P-3m1", "cell": {"a": 4.055, "c": 10.327}, "sites": [["Th", "2d", "1/3", "2/3", 0.1517], ["P", "1a", 0, 0, 0], ["Cl", "2d", "1/3", "2/3", 0.6736]]}}, "notes_on_the_results": {"notes": ["DFT reaches this structure both by itself and after a learned potential has taken the relaxation's first steps. No distortion of lower symmetry was looked for, except any that an order of spins or orbitals brings, so the crystal may be unstable against one.", "Through its 3 P and 3 Cl, Th shares edges with 9 Th, and corners with 3 Th (Th–P–Th 180°).", "The strongest bonds, judged by their lengths, form layers, and the shortest contact between those is Cl–Cl at 3.63 Å.", "Learned potentials relaxed some other structures of this formula and put them higher, and DFT didn't calculate them, so one may still be lower.", "No lower state came from starting with parallel or opposed spins."]}, "run_times": {"relaxation_and_ground_state": ["The learned potential PET-MAD, first guess at the structure, which DFT may not use (5 atoms): 9 s on 4 vCPUs (Intel Xeon).", "Our DFT code, r²SCAN+rVV10 single point, 11 runs: from 7 s (5 atoms, 243 k-points, light settings) to 20 s (10 atoms, 150 k-points, spin-polarised, light settings) on 4 vCPUs (Intel Xeon), summing to 2.2 min.", "Our DFT code, r²SCAN+rVV10 single point, 2 runs (10 atoms, 200 k-points, spin-polarised, light settings): 13 to 16 s each on 16 vCPUs (Intel Xeon).", "Our DFT code, r²SCAN+rVV10 relaxation, 3 runs (5 atoms): from 11 s (144 k-points, 4 steps) to 20 s (324 k-points, 6 steps) on 4 vCPUs (Intel Xeon), summing to 45 s.", "Our DFT code, r²SCAN+rVV10 relaxation (5 atoms, 882 k-points, 5 steps): 6 s on 16 vCPUs (AMD EPYC).", "Our DFT code, r²SCAN+rVV10 single point with band energies (5 atoms, 450 k-points, bands at 206 k-points): 7 s on 16 vCPUs (Intel Xeon).", "Our DFT code, r²SCAN+rVV10 single point with density of states (5 atoms, 144 k-points, 1,152-point k-mesh for the density of states): 10 s on 4 vCPUs (Intel Xeon).", "Our DFT code, r²SCAN+rVV10+SOC single point with density of states (5 atoms, 144 k-points, 1,152-point k-mesh for the density of states): 13 s on 16 vCPUs (Intel Xeon).", "Together these used 28 vCPU-minutes."]}}